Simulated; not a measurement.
{"formula": "Ba2LuTaO6", "space_group": "Fm-3m", "property": "pair of antisites", "of": {"defect": "Lu and Ta on each other's sites", "charge": 0}, "method": {"name": "r²SCAN supercell, relaxed in a fixed cell", "program": "dft", "known_error": "It wasn't checked against measurement; in our tests larger cells changed it by up to 0.52 eV, and may change it by more where the two atoms aren't neighbours or leave their sites."}, "notes": ["Two nearby atoms of unlike elements, from among Ba, Lu and Ta, were exchanged in a supercell of 60 atoms that repeats every 10.3 Å, and all atoms were relaxed in the fixed cell.", "Only the neutral defect was calculated, though in a crystal with a gap a charged one may cost less.", "The values leave out spin–orbit coupling.", "The remaining notes are on the crystal's structure and ground state.", "In a wide-gap oxide of Ti, V, Nb, Ta, Mo or W, the gap in r²SCAN is typically 0 to 15% below the measured edge of absorption, by our tests.", "With spin–orbit coupling a gap in r²SCAN is usually too narrow, so it needn't be nearer the real one than the gap without."], "values": {"energy_to_exchange_two_nearby_atoms_eV": 1.61}, "structure": {"cell": {"a": 8.385}, "sites": [["Ba", "8c", 0.25, 0.25, 0.25], ["Lu", "4a", 0, 0, 0], ["Ta", "4b", 0.5, 0.5, 0.5], ["O", "24e", 0.2621, 0, 0]], "relaxed_in": "r²SCAN", "starting_structure": "a calculated one from the Materials Project"}, "ground_state": {"method": "r²SCAN", "program": "dft", "energy_above_hull_meV_per_atom": 0, "magnetic_order": "none"}, "notes_on_the_results": {"notes": ["The cheapest pair is Lu–Ta (4.19 Å), whose exchange takes 1.61 eV.", "The mean distance to the atoms that were nearest to each site goes from 2.20 to 2.01 Å with Ta on Lu's site (6 O) and from 2.00 to 2.17 Å with Lu on Ta's site (6 O).", "The crystal's gap in r²SCAN is 3.96 eV, and the swap leaves 4.0 electrons in it, about 0.5 eV above the valence band. Further filled levels lie up to about 0.2 eV above the valence band.", "A learned potential (PET-OMat) gave DFT its first guess, and found no other low minimum by pushing the atoms around this pair, leaving aside any in which it goes back. Further pairs were relaxed only with that potential, which puts Ba–Lu (3.63 Å) and Ba–Ta (3.63 Å) higher, though it can misrank them."]}, "run_times": {"this_property": ["The learned potential PET-OMat, relaxations of a supercell with an antisite pair (60 atoms, 3 defect positions): 39 s on 16 vCPUs (Intel Xeon).", "r²SCAN relaxation in a fixed cell, 2 runs (60 atoms, 8 k-points): 16 s (5 steps) and 37 s (6 steps) on 16 vCPUs.", "r²SCAN single point, 4 runs (60 atoms): from 51 s (8 k-points, spin-polarised) to 67 s (3×3×3 k-mesh) on 16 vCPUs (Intel Xeon), summing to 3.9 min.", "r²SCAN single point, 2 runs (10 atoms): 13 s (48 k-points) and 23 s (162 k-points) on 4 vCPUs (Intel Xeon).", "Together these used 89 vCPU-minutes.", "Its runs, timed or not, include those on the perfect crystal."]}}